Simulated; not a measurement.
{"material": "amorphous SiO₂/largely crystalline HfO₂ with an oxide layer of 50% W and 50% Zr, at 10.9×10¹⁴ cations/cm²", "family": "thinner and thicker dipole layers between amorphous silica and largely crystalline hafnia", "design": {"dopant": "Zr", "codopant": "W", "share": 50, "cations": 12}, "added_cations_1e14_per_cm2": {"W": 5.44, "Zr": 5.44}, "method": "Learned potentials made this structure. NEP89 quenched the two films, and PET-MAD relaxed them, and then, with every mass set to 25 u, melted the middle of the stack at 5000 K, held it at 3200 K for 4.5 ps, cooled it to 1400 K in 9 ps and then to 100 K, and relaxed it. r²SCAN at 500 eV (PAW, Γ point, dipole correction) then relaxed it for up to 12 steps, towards 0.12 eV/Å. Atoms tagged 0 stayed where the potentials put them, and those tagged 2 moved as one body. The undoped stacks' and crystalline oxides' values were calculated beforehand in the DFT code, with the same PAW files. A threshold shift is the vacuum step of a blank, which is the same stack with a layer of HfO₂, less this stack's. The blank's layer has as many cations as this one. What HSE06 adds to the blank is taken from a blank with eight. No cell was tested for whether bonds still join the silica to the hafnia.", "check_against_measurements": "At this dose the method failed its check. With La, Al and Y, mean shifts from the blank were 0.37 V off, where predicting no shift gives 0.29, though the three came out in the measured order. From the stack with no layer, which wasn't the check's zero, they were 0.20 V off. The measured values were interpolated or scaled from other doses, and the other elements and quantities are unchecked at this one. No measured shift was compared for W. No measured shift was compared for Zr.", "limits": "There is no silicon channel, gate metal or fixed charge, and the layer was put at the interface by hand. The potentials have no explicit long-range electrostatics. PET-MAD's energies favour large dipoles more than r²SCAN's do, so it probably exaggerates differences between layers. The slab's free faces can set its gap. The melt's height is fixed by an assumed volume for each oxide, which the added thickness mostly repeats.", "note": "This is one small glass. Its step scatters from glass to glass by 0.6 to 1.2 V, depending on the layer, so only the mean of many is a prediction. A state's shares are as the DFT code divides it among the atoms, and another division would give other shares.", "zero_of_the_shifts": "The blank only adds HfO₂ to HfO₂, which should shift nothing, yet its vacuum step lies 0.41 ± 0.05 V from that of the stack with no layer, for an unknown cause. So the zero of these shifts is unsure by about that much, and those from the blank were mostly more negative than the measured ones. This layer's mean shift is negative from the blank and positive from the stack with no layer, so the calculation doesn't show which way it moves a threshold.", "threshold_shift_of_all_cells_V": {"mean": -0.16, "standard_error": 0.068, "cells": 128, "mean_from_the_stack_with_no_layer": 0.25}, "r2SCAN": {"vacuum_step_hafnia_less_silica_eV": -1.229, "slab_gap_eV": 3.473, "highest_filled_state_shares": {"O": 0.94, "Si": 0.0, "Hf": 0.05, "W": 0.0, "Zr": 0.0}, "lowest_empty_state_shares": {"O": 0.38, "Si": 0.0, "Hf": 0.04, "W": 0.52, "Zr": 0.05}, "threshold_shift_V": 0.083, "largest_force_left_eV_per_angstrom": 0.114, "dopants": {"W": {"effective_coordination_number": 4.33, "oxygen_bond_angstrom": 1.814, "share_of_its_oxygens_on_Si": 0.12, "share_of_its_oxygens_on_Hf": 0.32}, "Zr": {"effective_coordination_number": 5.0, "oxygen_bond_angstrom": 2.05, "share_of_its_oxygens_on_Si": 0.36, "share_of_its_oxygens_on_Hf": 0.2}}, "Si_O_Si_bridges": 42, "oxygens_on_one_Si": 12, "O_O_bonds": 0}, "structure_from_the_learned_potentials": {"cell_angstrom": [10.5, 10.5, 31.0], "elements": "O Si Si O O Si Si O O Si O O Si O O O O O Si O O O O O O O O O Si O O Si O O O Si Si O O O Si O O O Si O O Si O O Si Si Si O Si O O O O Si O O Si Si Si O Si Si O O O O O O Hf O Hf Hf O O O O Hf Hf O Hf O O O O O O Hf Hf O O Hf Hf O O Hf O O Hf Hf O O O O Hf Hf O O Hf O O Hf O O O O O Hf O O Hf O Hf O Hf O O O O Hf O O O Hf O O O O Hf O W O O O O O Zr O W O Zr O O O Zr O O O O W Zr O O O O W O O O O O O O O O W O O Zr Zr W", "tags": "011101000001011010001111010101010000000011110111101000111001010111011001112211222121221112221211221122122221111211211122121212111222221211221121111111111111111111111111111111111111111111", "positions_angstrom": [[0.079, 10.281, 7.376], [1.708, 5.486, 13.546], [5.788, 5.953, 9.672], [9.892, 3.555, 11.015], [1.404, 2.57, 7.172], [6.655, 3.164, 8.817], [5.028, 10.358, 6.74], [2.867, 2.865, 5.062], [10.083, 4.404, 7.395], [9.795, 4.608, 5.784], [2.537, 8.238, 8.144], [5.428, 2.172, 9.276], [1.362, 2.436, 5.55], [0.496, 9.337, 9.494], [3.39, 0.24, 14.134], [9.0, 10.304, 5.217], [6.3, 7.483, 9.286], [5.268, 10.115, 8.319], [1.043, 3.939, 7.972], [8.203, 4.44, 5.433], [8.285, 9.42, 9.23], [4.098, 7.68, 11.391], [8.917, 1.55, 12.181], [5.594, 6.682, 13.393], [4.459, 1.349, 6.436], [5.204, 9.152, 13.308], [0.972, 0.906, 5.16], [2.079, 9.273, 11.739], [0.024, 10.211, 5.738], [0.236, 2.751, 14.227], [4.045, 9.175, 6.207], [1.016, 3.492, 11.121], [6.815, 3.069, 7.216], [0.403, 8.743, 5.217], [2.076, 5.134, 7.577], [9.358, 0.05, 8.428], [3.682, 5.298, 7.799], [0.218, 3.483, 5.023], [10.279, 6.094, 5.334], [7.656, 1.917, 5.097], [2.437, 7.708, 11.519], [7.982, 5.722, 12.99], [2.767, 5.15, 14.677], [1.428, 1.971, 11.507], [0.621, 7.326, 5.957], [4.225, 5.576, 9.308], [3.478, 0.561, 9.958], [5.046, 0.613, 9.583], [6.092, 10.258, 10.502], [2.228, 7.192, 5.746], [5.425, 7.9, 12.328], [4.264, 2.882, 5.908], [7.805, 0.562, 5.962], [8.265, 0.832, 7.507], [9.08, 2.194, 10.684], [1.376, 3.74, 9.542], [6.619, 4.781, 8.927], [6.435, 10.212, 5.958], [4.238, 3.925, 7.165], [6.383, 5.417, 12.766], [4.31, 6.599, 7.045], [1.597, 7.136, 10.2], [3.308, 7.849, 6.755], [9.702, 1.522, 13.638], [1.109, 7.976, 8.848], [9.882, 1.107, 9.664], [7.058, 3.302, 5.645], [6.93, 8.872, 10.038], [2.006, 6.909, 12.842], [5.545, 3.432, 5.028], [0.199, 7.421, 7.542], [7.803, 2.617, 9.828], [9.715, 9.085, 20.401], [3.815, 3.563, 18.336], [4.082, 3.806, 24.451], [0.2, 3.809, 25.925], [5.408, 9.175, 21.859], [6.045, 5.92, 18.562], [5.497, 5.561, 23.968], [2.967, 5.556, 24.163], [2.642, 0.305, 25.973], [1.531, 0.376, 21.65], [6.745, 2.056, 25.551], [0.561, 5.628, 21.851], [8.219, 5.557, 24.163], [6.746, 9.055, 25.551], [4.338, 0.339, 22.394], [9.472, 7.128, 22.289], [6.793, 3.684, 22.029], [7.891, 7.305, 25.975], [5.45, 3.809, 25.923], [5.494, 2.059, 23.966], [3.163, 3.817, 20.399], [1.496, 9.054, 25.553], [10.113, 4.657, 17.624], [9.822, 5.496, 20.127], [1.496, 5.555, 25.554], [4.083, 7.307, 24.452], [2.118, 5.451, 17.395], [0.548, 0.138, 18.578], [1.496, 2.056, 25.551], [0.2, 0.309, 25.924], [1.19, 7.712, 15.827], [9.333, 3.806, 24.451], [9.332, 7.308, 24.451], [0.2, 7.311, 25.927], [0.245, 2.06, 23.968], [9.534, 0.36, 22.31], [1.646, 3.782, 21.924], [8.604, 7.339, 20.411], [5.583, 5.477, 21.893], [2.968, 9.055, 24.163], [7.027, 1.96, 20.15], [8.152, 3.78, 20.592], [7.892, 0.305, 25.974], [7.15, 8.59, 20.957], [8.207, 0.11, 20.546], [9.532, 3.796, 22.213], [2.641, 7.303, 25.976], [2.968, 2.058, 24.162], [1.493, 7.401, 21.823], [8.218, 9.057, 24.163], [7.689, 8.726, 17.215], [2.642, 3.806, 25.977], [7.258, 5.804, 20.8], [9.332, 0.307, 24.45], [8.342, 7.152, 15.69], [5.64, 1.935, 21.875], [7.809, 7.058, 18.476], [4.081, 0.307, 24.45], [5.45, 0.311, 25.924], [0.247, 5.561, 23.969], [8.218, 2.058, 24.161], [5.449, 7.31, 25.926], [0.566, 9.176, 21.9], [0.246, 9.06, 23.967], [6.583, 9.499, 15.732], [6.795, 0.276, 21.979], [6.747, 5.555, 25.553], [5.497, 9.06, 23.968], [6.929, 4.116, 18.824], [5.556, 8.089, 18.005], [7.892, 3.805, 25.976], [0.475, 2.052, 21.812], [4.917, 0.536, 18.164], [5.033, 10.133, 14.807], [1.569, 10.361, 16.181], [5.679, 2.963, 16.542], [9.62, 9.21, 16.818], [6.018, 4.018, 13.438], [4.374, 9.251, 20.09], [5.563, 2.486, 18.531], [5.827, 1.185, 14.448], [0.774, 5.714, 18.51], [1.603, 4.483, 12.24], [1.64, 0.222, 10.562], [1.463, 2.622, 19.674], [4.428, 2.219, 20.307], [1.061, 2.362, 16.905], [1.883, 1.317, 14.831], [9.575, 1.978, 20.194], [4.721, 7.292, 22.312], [9.148, 2.178, 17.607], [3.217, 2.639, 15.39], [0.898, 8.922, 16.99], [9.752, 3.347, 15.987], [4.262, 3.9, 22.255], [2.53, 8.83, 18.175], [8.546, 1.8, 14.795], [4.662, 5.402, 20.073], [0.264, 1.833, 18.476], [8.193, 4.35, 15.414], [0.255, 0.348, 13.772], [9.569, 7.934, 13.385], [1.834, 5.427, 20.004], [6.846, 8.195, 11.561], [0.334, 7.436, 18.417], [4.123, 9.527, 16.288], [5.181, 5.579, 16.887], [0.183, 5.52, 14.31], [4.283, 9.35, 18.278], [6.015, 5.518, 11.211], [7.725, 10.047, 18.677], [3.669, 4.314, 16.341], [6.767, 2.939, 14.918], [9.101, 6.541, 14.215]]}, "structure_after_r2SCAN": {"cell_angstrom": [10.5, 10.5, 31.0], "elements": "O Si Si O O Si Si O O Si O O Si O O O O O Si O O O O O O O O O Si O O Si O O O Si Si O O O Si O O O Si O O Si O O Si Si Si O Si O O O O Si O O Si Si Si O Si Si O O O O O O Hf O Hf Hf O O O O Hf Hf O Hf O O O O O O Hf Hf O O Hf Hf O O Hf O O Hf Hf O O O O Hf Hf O O Hf O O Hf O O O O O Hf O O Hf O Hf O Hf O O O O Hf O O O Hf O O O O Hf O W O O O O O Zr O W O Zr O O O Zr O O O O W Zr O O O O W O O O O O O O O O W O O Zr Zr W", "tags": "011101000001011010001111010101010000000011110111101000111001010111011001112211222121221112221211221122122221111211211122121212111222221211221121111111111111111111111111111111111111111111", "positions_angstrom": [[0.079, 10.281, 7.376], [1.58, 5.548, 13.463], [5.742, 6.007, 9.622], [9.854, 3.526, 11.016], [1.404, 2.57, 7.172], [6.6, 3.207, 8.796], [5.028, 10.358, 6.74], [2.867, 2.865, 5.062], [10.083, 4.404, 7.395], [9.795, 4.608, 5.784], [2.537, 8.238, 8.144], [5.39, 2.2, 9.258], [1.362, 2.436, 5.55], [0.476, 9.356, 9.476], [3.184, 0.309, 13.878], [9.0, 10.304, 5.217], [6.256, 7.533, 9.231], [5.268, 10.115, 8.319], [1.043, 3.939, 7.972], [8.203, 4.44, 5.433], [8.275, 9.428, 9.223], [4.024, 7.622, 11.326], [8.69, 1.55, 12.077], [5.556, 6.756, 13.36], [4.459, 1.349, 6.436], [5.04, 9.236, 13.09], [0.972, 0.906, 5.16], [2.074, 9.29, 11.68], [0.024, 10.211, 5.738], [-0.007, 2.763, 14.023], [4.045, 9.175, 6.207], [0.973, 3.479, 11.118], [6.815, 3.069, 7.216], [0.403, 8.743, 5.217], [2.076, 5.134, 7.577], [9.358, 0.05, 8.428], [3.682, 5.298, 7.799], [0.218, 3.483, 5.023], [10.279, 6.094, 5.334], [7.656, 1.917, 5.097], [2.374, 7.715, 11.464], [7.891, 5.683, 12.874], [2.674, 5.268, 14.56], [1.415, 1.979, 11.555], [0.621, 7.326, 5.957], [4.181, 5.591, 9.306], [3.453, 0.584, 9.927], [5.026, 0.638, 9.568], [6.092, 10.309, 10.484], [2.228, 7.192, 5.746], [5.353, 7.917, 12.242], [4.264, 2.882, 5.908], [7.805, 0.562, 5.962], [8.265, 0.832, 7.507], [9.01, 2.206, 10.63], [1.346, 3.698, 9.538], [6.566, 4.826, 8.884], [6.435, 10.212, 5.958], [4.238, 3.925, 7.165], [6.277, 5.458, 12.713], [4.31, 6.599, 7.045], [1.536, 7.129, 10.162], [3.308, 7.849, 6.755], [9.462, 1.507, 13.532], [1.094, 7.994, 8.828], [9.858, 1.129, 9.648], [7.058, 3.302, 5.645], [6.899, 8.909, 10.002], [1.847, 6.978, 12.78], [5.545, 3.432, 5.028], [0.199, 7.421, 7.542], [7.778, 2.679, 9.757], [9.395, 9.16, 20.165], [3.518, 3.618, 18.149], [3.717, 3.886, 24.221], [-0.165, 3.889, 25.696], [5.071, 9.247, 21.627], [5.783, 6.012, 18.372], [5.132, 5.641, 23.738], [2.603, 5.636, 23.933], [2.277, 0.385, 25.744], [1.184, 0.453, 21.45], [6.381, 2.135, 25.322], [0.227, 5.703, 21.631], [7.854, 5.637, 23.933], [6.382, 9.135, 25.322], [3.999, 0.412, 22.16], [9.123, 7.215, 22.068], [6.448, 3.768, 21.786], [7.526, 7.385, 25.745], [5.086, 3.889, 25.693], [5.13, 2.139, 23.736], [2.848, 3.896, 20.183], [1.132, 9.134, 25.323], [9.882, 4.747, 17.401], [9.513, 5.607, 19.892], [1.132, 5.635, 25.324], [3.718, 7.387, 24.222], [1.884, 5.573, 17.195], [0.264, 0.194, 18.356], [1.131, 2.136, 25.321], [-0.164, 0.389, 25.695], [0.873, 7.828, 15.557], [8.969, 3.886, 24.221], [8.968, 7.388, 24.222], [-0.165, 7.391, 25.698], [-0.119, 2.14, 23.738], [9.183, 0.432, 22.082], [1.301, 3.86, 21.712], [8.291, 7.418, 20.187], [5.241, 5.557, 21.662], [2.604, 9.135, 23.933], [6.719, 2.017, 19.943], [7.823, 3.851, 20.37], [7.527, 0.385, 25.744], [6.824, 8.681, 20.713], [7.874, 0.17, 20.332], [9.186, 3.883, 21.988], [2.276, 7.383, 25.746], [2.603, 2.138, 23.932], [1.144, 7.48, 21.606], [7.853, 9.137, 23.933], [7.46, 8.817, 16.985], [2.278, 3.885, 25.747], [6.919, 5.904, 20.569], [8.967, 0.387, 24.22], [8.176, 7.245, 15.461], [5.312, 1.999, 21.665], [7.542, 7.147, 18.239], [3.717, 0.387, 24.22], [5.085, 0.39, 25.694], [-0.117, 5.641, 23.739], [7.854, 2.137, 23.932], [5.085, 7.39, 25.697], [0.217, 9.252, 21.678], [-0.118, 9.14, 23.737], [6.345, 9.573, 15.517], [6.457, 0.343, 21.768], [6.382, 5.635, 25.323], [5.132, 9.139, 23.738], [6.62, 4.186, 18.633], [5.26, 8.144, 17.793], [7.528, 3.885, 25.746], [0.144, 2.131, 21.606], [4.601, 0.614, 17.92], [4.807, 10.207, 14.591], [1.389, 10.46, 15.999], [5.4, 3.026, 16.377], [9.359, 9.358, 16.554], [5.815, 4.071, 13.336], [4.071, 9.339, 19.848], [5.269, 2.524, 18.354], [5.605, 1.267, 14.249], [0.515, 5.834, 18.273], [1.538, 4.53, 12.179], [1.616, 0.247, 10.547], [1.175, 2.679, 19.475], [4.112, 2.29, 20.1], [0.799, 2.431, 16.726], [1.68, 1.37, 14.589], [9.27, 2.052, 19.972], [4.381, 7.371, 22.08], [8.88, 2.287, 17.403], [2.948, 2.708, 15.204], [0.629, 9.027, 16.744], [9.545, 3.411, 15.787], [3.913, 3.989, 22.033], [2.265, 8.845, 17.92], [8.328, 1.825, 14.69], [4.343, 5.474, 19.847], [-0.018, 1.897, 18.278], [7.984, 4.411, 15.235], [0.007, 0.327, 13.645], [9.474, 7.894, 13.128], [1.518, 5.507, 19.795], [6.79, 8.213, 11.508], [0.056, 7.554, 18.16], [3.878, 9.569, 16.038], [4.972, 5.634, 16.692], [0.062, 5.509, 14.224], [3.996, 9.412, 18.036], [5.94, 5.595, 11.161], [7.429, 10.128, 18.44], [3.463, 4.369, 16.192], [6.556, 2.982, 14.803], [8.999, 6.568, 14.058]]}, "run_times": ["melt and quench of 2 cells with the learned potential PET-MAD, 64 runs (186 atoms): 4,592 to 6,851 s each on 4 vCPUs (AMD EPYC).", "r²SCAN relaxation, 128 runs (186 atoms): 148 to 1,033 s each on 16 vCPUs (AMD EPYC, Intel Xeon).", "HSE06 single point, 4 runs (186 atoms): 611 to 1,264 s each on 16 vCPUs (AMD EPYC, Intel Xeon)."]}